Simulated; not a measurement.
{"step": "SiN(C(CH3)(NCH3))(CH3)* → Me-amd* + Si*", "abbreviations": {"Me-amd": "N,N'-dimethylacetamidinate, C4H9N2"}, "face": "Cu(111)", "about": "Part of a network of reactions for the thermal atomic layer deposition of Cu on itself. The slab was cut from the crystal at rev-vdW-DF2's lattice (a = 3.608 Å), and is 6.2 Å thick, with its lowest 50% of atoms held. In rev-vdW-DF2's tests of this slab with Cl, CO and an adatom, a finer k-mesh than the energies' moved an energy of adsorption by up to 0.02 eV (1.4%), a wider cell (where the site was the same) by 0.03 eV (2.2%), and more held layers by 0.04 eV (3.0%), where the percentages are of those energies' mean size.", "method": "Plane-wave PAW DFT in our DFT code. rev-vdW-DF2 made the structures and vibrations, from starts that learned potentials proposed, and r²SCAN+rVV10, optB88-vdW and RPBE are single points on those structures. optB88-vdW is close kin to rev-vdW-DF2, so their agreement shows little, and RPBE has no dispersion, so it binds large fragments too weakly. A star marks what is adsorbed. Each fragment is alone in its cell on a clean face, where a film that grows is crowded and rough. Energies are electronic, with no zero-point energy unless they say so. The slab is Cu64, with its lowest 32 atoms held, in a cell of 0.90 nm² by 25 Å, with a dipole correction. Its k-mesh is 2×2 shifted for structures and 4×4 shifted for energies, which are extrapolated from a Gaussian smearing of 0.2 eV. Each energy had a search for lower electronic states. rev-vdW-DF2's also tested for a magnet, and the other methods have spin only where it found one. Wavenumbers are with the slab held still, so by the reduced mass the stretch of a bond to one of its atoms is too low, by up to about half where that atom is much the lighter. Reactants and products are each at their lowest found, and apart, from runs that aren't among those timed here. Atoms count as bonded within 1.22 times the sum of their covalent radii plus 0.1 Å, and hollows of different stacking aren't told apart.", "search": "The learned potential PET-MAD began 18 scans and 40 guesses with the bonds half made, and refined the lowest, which it also tried at 24 other places. Another learned potential climbed from 32 copies of the lowest tops. DFT tried 3 of the lowest paths, and a lower one may exist. Moves between sites and conformers are taken to be faster than the step. One calculator jumped between all these structures, which is the likely cause of any warning on its trajectory's energy.", "known_errors": ["Against 15 barriers of small molecules on Ru, Rh, Ir and NiAl, derived from measurements (three are those of functionals that match molecular beams, one of them RPBE), the mean absolute error was 0.41 eV (46% of the mean size) in rev-vdW-DF2, 0.50 (55%) in r²SCAN+rVV10, 0.35 (39%) in optB88-vdW and 0.16 (18%) in RPBE. On average rev-vdW-DF2 put the 7 from the gas 0.56 eV (77%) too low, the 5 splittings on the surface 0.29 eV (31%) too low and the 3 recombinations 0.28 eV (22%) too high. In rev-vdW-DF2, 29 differences between them of over 0.2 eV (0.87 on average) were 58% off, and 86% had the right sign. So rev-vdW-DF2 missed our pass mark (0.2 eV and 25%, with differences under 50% off and 85% right in sign). RPBE met it. Trends between faces are barely tested. No measured case had a halogen, a precursor or a large ligand, or was on Mo or a silicide.", "A random 162 steps were searched again on PET-MAD alone, about three times as hard and from another seed. In rev-vdW-DF2 its top was over 0.1 eV lower (about 14% of a typical barrier) in 24, and that much higher in 11. Only 10 of the lower ones were converged saddles that lead to the products, and those were at most 0.5 eV lower.", "As a test of the program alone, VASP made r²SCAN+rVV10 single points on the same structures for 1099 steps of smaller fragments without spin. Its barriers differed from our DFT code's by a mean 0.004 eV (0.6% of their mean size), and by at most 0.03."], "outcome": "The top is a saddle that was converged on DFT's forces, with a negative curvature along its mode. DFT relaxations from its two sides gave the structures before and after it. Those could stop at 0.05 eV/Å, so either may be a shelf and no true minimum.", "top_above_the_reactants_eV": {"rev-vdW-DF2": 0.6, "r²SCAN+rVV10": 0.63, "optB88-vdW": 0.58, "RPBE": 1.04, "range": "0.46 eV, 65% of their mean size (0.05 eV without RPBE)"}, "reaction_energy_eV": {"rev-vdW-DF2": 0.51, "r²SCAN+rVV10": 0.47, "optB88-vdW": 0.49, "RPBE": 0.87, "range": "0.40 eV, 68% of their mean size (0.04 eV without RPBE)", "signs": "agree"}, "rates": {"about": "By transition-state theory, at kT/h over the highest in free energy of the top and the two sides, with no tunnelling, diffusion or count of equivalent paths. Where two fragments meet, a constant is per site, and is to be multiplied by both coverages. The adsorbate's atoms vibrate harmonically on a rigid slab, with imaginary modes and those under 50 cm⁻¹ raised to that, which understates the entropy of what is loosely bound.", "°C": [200, 300, 400], "forward": {"rev-vdW-DF2_zero_point_change_to_the_top_eV": -0.05, "rev-vdW-DF2_prefactor_over_the_top_at_300_°C_per_s": "2.1e+12", "log10_rate_constant_per_s": {"rev-vdW-DF2": [6.4, 7.4, 8.2], "r²SCAN+rVV10": [6.0, 7.2, 7.9], "optB88-vdW": [6.6, 7.6, 8.3], "RPBE": [1.7, 3.6, 4.9], "range": [4.9, 4.0, 3.4], "range_without_RPBE": [0.6, 0.4, 0.4]}}, "backward": {"rev-vdW-DF2_zero_point_change_to_the_top_eV": 0.0, "rev-vdW-DF2_prefactor_over_the_top_at_300_°C_per_s": "1.4e+12", "log10_rate_constant_per_s": {"rev-vdW-DF2": [11.2, 11.4, 11.5], "r²SCAN+rVV10": [10.4, 10.7, 10.9], "optB88-vdW": [11.2, 11.4, 11.5], "RPBE": [10.3, 10.6, 10.9], "range": [0.9, 0.8, 0.6], "range_without_RPBE": [0.8, 0.7, 0.6]}}}, "in_rev-vdW-DF2": {"apart": {"SiN(C(CH3)(NCH3))(CH3)*": "N to 1 Cu; Si to 4 Cu", "Me-amd*": "N to 1 Cu (×2)", "Si*": "Si to 3 Cu"}, "along_the_path": {"before": {"eV_against_the_top_on_the_structures_mesh": -0.57, "parting_N11–Si16_Å": 1.77, "bonded": "N to 1 Cu; Si to 4 Cu"}, "top": {"eV_against_the_top_on_the_structures_mesh": 0.0, "parting_N11–Si16_Å": 2.79, "bonded": "N to 1 Cu (×2); Si to 3 Cu"}, "after": {"eV_against_the_top_on_the_structures_mesh": -0.03, "parting_N11–Si16_Å": 3.5, "bonded": "N to 1 Cu (×2); Si to 3 Cu"}}, "at_the_top": {"bonds_to_the_slab_Å": {"N5–Cu(s)": [1.98], "N11–Cu(s)": [2.0], "Si16–Cu(s)": [2.27, 2.29, 2.42]}, "own_bonds_Å": {"C1–N5": 1.46, "N5–C6": 1.33, "C6–C7": 1.51, "C6–N11": 1.35, "N11–C12": 1.46}, "bader_charge_e": -0.11, "bader_charges_e": {"C1": 0.33, "N5": -1.11, "C6": 1.01, "C7": 0.01, "N11": -1.1, "C12": 0.32, "Si16": 0.33}, "work_function_eV": {"clean": 5.02, "with_it": 3.88}, "d_band_centre_of_the_bonded_atoms_when_clean_eV": -2.44, "largest_move_of_a_slab_atom_Å": 0.2, "wavenumbers_cm-1": "78i 37 66 87 90 127 173 185 187 214 223 233 273 294 355 422 522 555 602 805 952 1002 1021 1066 1079 1097 1125 1134 1342 1358 1371 1400 1409 1421 1427 1430 1442 1458 1490 2880 2886 2935 2944 2948 2957 2966 3010 3076", "structure_Å": "C1 0.00 0.00 2.89; H2 0.69 -0.54 2.22; H3 -0.73 -0.74 3.26; H4 0.60 0.37 3.74; N5 -0.64 1.09 2.15; C6 -1.30 2.02 2.82; C7 -1.54 1.89 4.31; H8 -0.95 2.63 4.86; H9 -1.28 0.90 4.69; H10 -2.60 2.08 4.54; N11 -1.77 3.11 2.19; C12 -2.61 4.04 2.94; H13 -3.62 3.62 3.11; H14 -2.74 4.96 2.35; H15 -2.18 4.33 3.91; Si16 0.51 4.64 1.72; Cu(s) -0.50 1.04 0.17; Cu(s) -1.75 3.31 0.20; Cu(s) 0.85 3.22 -0.05; Cu(s) -0.55 5.59 -0.04; Cu(s) 2.05 5.49 0.06"}}, "run_times": ["a search for a fragment's poses with the learned potential PET-MAD (80 atoms): 1,209 s on 16 vCPUs (Intel Xeon).", "a search for a step's saddles with the learned potential PET-MAD (80 atoms): 1,401 s on 16 vCPUs (Intel Xeon).", "rev-vdW-DF2 search for a saddle and its ends in our DFT code, with the learned potential PET-MAD choosing the steps (80 atoms): 855 s on 16 vCPUs (AMD EPYC).", "rev-vdW-DF2 relaxation of a slab in our DFT code (64 atoms): 33 s on 16 vCPUs (AMD EPYC).", "rev-vdW-DF2 single point on a slab in our DFT code, with a search for lower electronic states, 3 runs (64 to 80 atoms): 22 to 775 s each on 16 vCPUs (AMD EPYC, Intel Xeon).", "r²SCAN+rVV10 single point on a slab in our DFT code, with a search for lower electronic states, 2 runs (64 to 80 atoms): 170 to 210 s each on 16 vCPUs (AMD EPYC).", "optB88-vdW single point on a slab in our DFT code, with a search for lower electronic states, 2 runs (64 to 80 atoms): 69 to 73 s each on 16 vCPUs (AMD EPYC, Intel Xeon).", "RPBE single point on a slab in our DFT code, with a search for lower electronic states, 2 runs (64 to 80 atoms): 50 to 83 s each on 16 vCPUs (AMD EPYC).", "searches for saddles and their ends with a learned potential, and not DFT (80 atoms): 34 s on one shared H100.", "rev-vdW-DF2 force constants of an adsorbate by finite differences in our DFT code, 3 runs (80 atoms): 643 to 1,028 s each on 16 vCPUs (AMD EPYC, Intel Xeon)."]}